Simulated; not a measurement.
{"formula": "CsNaHgSe2", "space_group": "Cmme", "property": "band gap under pressure", "method": {"name": "r²SCAN+rVV10, from cells of slightly less and more volume with the shape and atoms relaxed, at 0 K", "program": "dft", "known_error": "In our tests of r²SCAN on nine mostly stiff crystals without moments, the gap's dE/d ln V was on average 1.0 eV from the measured one and its dE/dP 7 meV per GPa, though a soft crystal's error per GPa can be many times that."}, "notes": ["The slopes leave out spin–orbit coupling, which can change them.", "The remaining notes are on the crystal's structure and ground state.", "The gap in r²SCAN+rVV10 is typically 20 to 30% too narrow, by our tests."], "values": {"gap_slope_with_pressure_meV_per_GPa": 62.9, "gap_slope_with_log_volume_eV": -1.13, "least_direct_gap_slope_with_log_volume_eV": -1.31, "hydrostatic_bulk_modulus_GPa": 18.0}, "structure": {"cell": {"a": 6.649, "b": 15.11, "c": 6.452}, "sites": [["Cs", "4g", 0, 0.25, 0.2643], ["Na", "4a", 0.25, 0, 0], ["Hg", "4d", 0, 0, 0.5], ["Se", "8m", 0, 0.1183, 0.7595]], "relaxed_in": "r²SCAN+rVV10", "starting_structure": "a calculated one from the Alexandria database"}, "ground_state": {"method": "r²SCAN+rVV10", "program": "dft", "energy_above_hull_meV_per_atom": 0, "band_gap_eV": 2.3, "band_gap_with_spin_orbit_eV": 2.26, "magnetic_order": "none"}, "notes_on_the_results": {"notes": ["With 2% less and more volume (steps of 0.02 in ln V), and the shape and atoms relaxed, the pressure changes by +0.38 and −0.34 GPa, which is a bulk modulus of 18.0 GPa. Each 1% of volume changes a by 0.42%, b by 0.30% and c by 0.28%.", "The r²SCAN+rVV10 gap changes by +23 meV when squeezed and by −23 meV when stretched, so dE/d ln V is −1.13 eV and dE/dP is 62.9 meV per GPa.", "The least direct gap changes by +27 meV when squeezed and by −26 meV when stretched, so its dE/d ln V is −1.31 eV and its dE/dP is 72.8 meV per GPa."]}, "run_times": {"this_property": ["r²SCAN+rVV10 relaxation in a fixed cell, 6 runs (10 atoms, 120 k-points): from 7 s (1 step) to 29 s (4 steps) on 16 vCPUs (Intel Xeon), summing to 97 s.", "r²SCAN+rVV10 single point with band energies (10 atoms, 36 k-points, bands at 30 k-points): 17 s on 4 vCPUs (Intel Xeon).", "r²SCAN+rVV10 single point with band energies, 2 runs (10 atoms, 36 k-points, bands at 52 k-points): 9 to 11 s each on 16 vCPUs (Intel Xeon).", "Together these used 32 vCPU-minutes."]}}